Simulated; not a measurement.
{"formula": "Cs2AgP", "space_group": "Cmcm", "property": "Bader charges", "method": {"name": "r²SCAN+rVV10, with Bader's analysis of the density", "program": "our DFT code", "known_error": "In our tests on over 100 crystals, our DFT code's and VASP's mean charges of an element differed by 0.01 e in the median, and by about 0.3 e at most, in perchlorates, where our DFT code's match a calculation with all the electrons."}, "notes": ["A Bader charge is not an oxidation state: in a salt it's usually smaller, and in an alloy it also counts how the atoms share the space.", "Our own script averages the atoms' charges, and gives any maximum of the density on a bond between two like atoms of a non-metal or metalloid to those atoms.", "The remaining notes are on the crystal's structure and ground state.", "The gap in r²SCAN+rVV10 is typically 20 to 30% too narrow, by our tests."], "values": {"mean_charges_e": {"Cs": 0.7, "Ag": -0.19, "P": -1.2}, "mean_basin_volumes_Å3": {"Cs": 36.3, "Ag": 28.0, "P": 34.5}}, "structure": {"cell": {"a": 10.896, "b": 7.937, "c": 6.251}, "sites": [["Cs", "8g", 0.1709, 0.3566, 0.25], ["Ag", "4a", 0, 0, 0], ["P", "4c", 0, 0.7638, 0.25]], "relaxed_in": "r²SCAN+rVV10", "starting_structure": "a calculated one, made by putting other elements into a structure from the Materials Project or the Crystallography Open Database and relaxing it with the learned potential PET-OMat"}, "ground_state": {"method": "r²SCAN+rVV10", "program": "our DFT code", "energy_above_hull_meV_per_atom": 0, "magnetic_order": "none"}, "run_times": {"this_property": ["Our DFT code, r²SCAN+rVV10 single point with Bader charges (8 atoms, 144 k-points): 48 s on 4 vCPUs (Intel Xeon)."]}}